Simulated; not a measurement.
{"formula": "La2Ag2O2SeS", "space_group": "P4mm", "property": "lattice thermal conductivity", "of": {"temperature_K": 300}, "method": {"name": "the phonons' Boltzmann equation with three-phonon, four-phonon and isotope scattering, and wave-like tunnelling between branches, on forces from r²SCAN", "program": "The DFT code, phono3py 4.13 and FourPhonon 1.3, with our own scripts for the force constants", "known_error": "In our tests near 300 K, some in PBEsol, crystals that were too anharmonic for this method or had imaginary modes came out at 0.3 to 4 times the measured value."}, "notes": ["Se and S are ordered here on sites with like surroundings, over which a real sample may mix them at random. The conductivity is the ordered model's. Scattering by disorder is left out, so the disordered alloy's may be several times lower, above all where it mixes unlike masses.", "An element's sites are numbered in the order in which the structure lists them.", "Wavevectors q are in the reciprocal axes of the conventional cell.", "The remaining notes are on the crystal's structure and ground state.", "r²SCAN puts Cu's and Ag's filled d levels too high, so such a compound's gap is typically 0.6 to 1.1 eV too narrow, and can close."], "caution": "Some of these results are doubtful; see the notes after them.", "structure": {"cell": {"a": 4.099, "c": 9.262}, "sites": [["Ag", "2c", 0.5, 0, 0], ["La", "1a", 0, 0, 0.3545], ["La", "1b", 0.5, 0.5, 0.6179], ["O", "2c", 0.5, 0, 0.4868], ["Se", "1a", 0, 0, 0.7983], ["S", "1b", 0.5, 0.5, 0.1865]], "relaxed_in": "r²SCAN", "starting_structure": "a calculated one from the Open Quantum Materials Database"}, "values": {"conductivity_W_per_m_K": null}, "ground_state": {"method": "r²SCAN", "program": "dft", "energy_above_hull_meV_per_atom": 1, "magnetic_order": "none"}, "notes_on_the_results": {"notes": ["The conductivity isn't settled, since at 300 K the calculated widths of its phonons are on average 9.4% of their frequencies, and we trust this perturbation theory only up to 8%. The fitted force constants give no imaginary phonon.", "The solution itself came to 1.65 W/(m K), as a mean over directions. That and the figures below may be far off, and count as no values. In our tests, crystals that were too anharmonic mostly came out at 0.4 to 0.9 times their measured conductivities, but CuI at 4 times. The force constants were fitted to the forces in 140 randomly displaced supercells, with Born charges found by perturbation theory with r²SCAN.", "By direction, the solution came to 2.26 W/(m K) in the plane of a and b, and 0.44 along c.", "The heat capacity is 1.95 MJ/(m³ K). In displacements as large as classical thermal motion's, the cubic forces are 18% of the harmonic ones. The strongest bonds set that figure, which says little of a loosely held atom. Over all the modes, most of which carry little heat, the phonons' widths are on average 9.4% of their frequencies. Four-phonon collisions make 16% of the scattering of those that carry the heat.", "Half of the heat is carried by phonons below 175 cm⁻¹, and nine tenths below 387, in a spectrum that reaches 531. Half is carried by free paths of over 2.8 nm, in modes that hold 8.2% of the heat capacity. Half is carried by phonons that are faster than 2.2 km/s, and half by those that live longer than 0.98 ps. These medians follow whichever modes still carry the heat, so more scattering can raise them. Those figures are of the mean over directions. In the worst one, half of the heat is carried by modes that hold 0.09% of the heat capacity, and the carriers' velocities have a median component that way of 2.0 km/s, and their lifetimes a median of 6.1 ps. In the best, those are 6.1%, 1.9 km/s and 0.97 ps.", "By frequency, in steps of 50 cm⁻¹ from zero, the shares of the heat are 21, 18, 9, 3, 0, 3, 22, 14 and 3%, with 5% above 450. By branch, counted from the lowest at each wavevector, the first 6 carry 9, 7, 5, 4, 5 and 4%, and the other 18 together 65%.", "These are the 8 modes with the largest shares of the heat on this mesh of 1,183 wavevectors, each with its number of equivalent wavevectors, its frequency, speed and lifetime, and their joint share: branch 3 at q = (0, 0, 1/7), ×2, 19 cm⁻¹, 3.6 km/s, 31 ps, 1.9%; branch 21 at q = (1/13, 0, 1/7), ×8, 358 cm⁻¹, 12 km/s, 0.97 ps, 1.5%; branch 1 at q = (1/13, 0, 1/7), ×8, 17 cm⁻¹, 2.0 km/s, 18 ps, 1.4%; branch 1 at q = (1/13, 0, 0), ×4, 14 cm⁻¹, 2.2 km/s, 21 ps, 1.3%; branch 21 at q = (1/13, 0, 2/7), ×8, 332 cm⁻¹, 9.2 km/s, 1.1 ps, 1.1%; branch 21 at q = (1/13, 1/13, 3/7), ×8, 349 cm⁻¹, 8.8 km/s, 1.1 ps, 0.9%; branch 21 at q = (1/13, 1/13, 2/7), ×8, 358 cm⁻¹, 8.9 km/s, 0.98 ps, 0.8%; branch 3 at q = (1/13, 0, 0), ×4, 28 cm⁻¹, 3.7 km/s, 4.8 ps, 0.8%. The modes nearest Γ also stand for the longer waves that the mesh misses, so their shares, and those of the lowest frequencies, depend on the mesh. The four-phonon rates are sampled at random, so the lifetime and share of a mode that is scattered mostly that way can be far off.", "It would be 22% higher without four-phonon scattering, the same with one isotope of each element, and 3% lower by relaxation times, which treat every collision as resisting the flow. Tunnelling between modes gives 12% of it, or 0.20 W/(m K), which is left out of the shares of the heat above. Our own correction for the longest sound waves, which phono3py's mesh samples poorly, gives 3% of the conductivity. In grains of 100 nm, whose walls scatter every phonon, it is 1.56 W/(m K), or 95% as much. That includes 0.21 W/(m K) of tunnelling, which was calculated again with the walls' scattering added to the modes' widths. Of the heat in those grains, tunnelling aside, half is carried below 193 cm⁻¹ and nine tenths below 389, and the lowest three branches carry 19%. With tunnelling, the conductivity within such a grain is 2.17 W/(m K) along a, 2.17 along b and 0.35 along c. Tunnelling isn't calculated again for the mean values without four-phonon scattering and with one isotope of each element, but is held at 0.20 W/(m K).", "By the fitted force constants, the lowest optical mode at Γ is 38 cm⁻¹, moving the atoms mostly perpendicular to c, with 64% of its kinetic energy on Ag and 31% on La (16% on La1 and 15% on La2); and the lowest mode of the waves that double the cell, at M, is 15 cm⁻¹, moving the atoms mostly perpendicular to c, with 100% of its kinetic energy on Ag. Under 40 cm⁻¹ the fit can be off by tens of cm⁻¹, and can hide a weak instability. A mode can be low because its atoms are heavy, so these shares needn't show which atom is held most loosely.", "At 300 K its phonons are strongly damped. Heat then also shifts their frequencies, which is left out, and can change the value by a third or more.", "A separate calculation of its harmonic spectrum, by frozen waves, found no imaginary mode at its own wavevectors."]}, "run_times": {"this_property": ["Drawing of randomly displaced supercells: 1 s on 4 vCPUs (AMD EPYC).", "r²SCAN single point, 130 runs: from 13 s (24 atoms, 12 k-points) to 40 s (40 atoms, 2×2×2 k-mesh) on 4 vCPUs (AMD EPYC), summing to 54 min.", "r²SCAN single point, 14 runs: from 11 s (40 atoms, 12 k-points) to 40 s (40 atoms, 3×3×3 k-mesh) on 16 vCPUs (AMD EPYC), summing to 3.9 min.", "r²SCAN DFPT permittivity and Born charges with their ground state (8 atoms, 100 k-points, further k-points of its own for the field's response): 69 s on 4 vCPUs (AMD EPYC).", "phono3py and FourPhonon, phonon Boltzmann transport with three-phonon scattering and randomly sampled four-phonon processes, after a fit of force constants to given forces (8 atoms, 1,183 three-phonon q-points): 2.7 min on 16 vCPUs (AMD EPYC).", "Together these used 5.4 vCPU-hours."]}}